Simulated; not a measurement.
{"title": "Infrared bands before and after a step. Later ligand exchange, on amorphous SiO₂ with 4.1 OH per nm²: first MoOCl₄ binds at O–H and loses Cl as HCl; and in this step the grafted group loses Cl as HCl to another O–H", "sort": "later ligand exchange", "process": "Steps of this sort occur in a precursor's half-cycle of atomic layer deposition. These molecules and this surface are one of many combinations that were calculated for comparison, and need not be a working process.", "equation": "O–H* + O–MoOCl₃* → (O)₂MoOCl₂* + HCl", "notation": "A star marks what is bound to the surface. The atoms before a grafted atom count the surface's hydrogens that its ligands have taken, and it may be bonded to more.", "surface": "amorphous SiO₂ with 4.1 OH per nm², carrying the product of O–H* + MoOCl₄ → O–MoOCl₃* + HCl. Its Mo atom is bonded to one O and one OH of the face's own", "molecules": ["MoOCl₄, tetrachlorooxomolybdenum", "HCl, hydrogen chloride"], "series": [{"series": "on amorphous SiO₂ with 4.1 OH per nm²: first MOCl₄ binds at O–H and loses Cl as HCl; and in this step the grafted group loses Cl as HCl to another O–H", "what_changes": "the central atom M", "here": "Mo"}, {"series": "on amorphous SiO₂ with 4.1 OH per nm²: first a precursor of Mo binds at O–H and loses Cl as HCl; and in this step the grafted group loses Cl as HCl to another O–H", "what_changes": "the rest of the precursor", "here": "MoOCl₄"}], "method": {"structures": "The slab was cut from a glass that the learned potential PET-MAD-S 1.6 quenched from the melt, and that r²SCAN+rVV10 relaxed to zero stress. Its lower part is held, and the cut bonds there are capped with H or OH. That potential chose which silanols to condense, and annealed the top, and r²SCAN+rVV10 then chose among several forms. This is one patch of 1.5 nm² of one glass, whose sites differ from each other and from other patches'. It has strained small rings, and hollows about 5 Å deep. The first exchange was kept to silanols with another Si's within 3.2 Å, so that a second is in reach. A learned potential (or in a few steps a rule) proposed the step's product, and r²SCAN+rVV10 in our DFT code relaxed it and the surface before the step. Lower forms may exist. The periodic cell is 12.05 by 12.04 Å at 91°, with about 10 Å of vacuum along z. For this record each method relaxed all but the 34 held atoms again, in that same cell, by our quasi-Newton optimiser on VASP's forces, to 0.015 eV/Å unless a doubt says otherwise.", "dft": "Plane-wave PAW DFT in VASP 6.6.1, with a cutoff of 520 eV, the Γ point alone, Gaussian smearing of 0.01 eV, a dipole correction, and no spin unless a note says so. A value is r²SCAN+rVV10's unless it names another method.", "vibrations": "Each method's force constants are from central differences of its forces, at ±0.03 Å, or ±0.015 Å for an H on C, N, O, F or another H. Only the atoms whose positions are listed move: the added and the reacting groups, some other groups whose bond to H the step stretches, shortens or turns, and some of the atoms that hold them. The others are held in place, and atoms that a translation of the slab relates share their constants.", "bands": "A band gathers nearby modes with one assignment, and gives their summed intensity and their mean wavenumber, weighted by the intensities of r²SCAN+rVV10's modes. Another method's modes, and those with every moving H replaced by D, are matched by overlap, and left out where that is poor. Modes under 300 cm⁻¹ aren't given, nor the slab's own, nor most that are dark because like groups move out of phase. A band's coupling is the kinetic energy that the held neighbours would have as free masses, as a share of its own. It's stated from 4%, where the band is less sure, and the band is left out from 8%, or from 30% for a ligand's own motion. Some that are given still lie among the slab's own phonons, and would mix with them.", "assignments": "Our code makes the assignments, by each bond's share of the potential energy and the bends' kinetic energies. Shares are rough for bends, and for bonds in a ring or a bridge, so a name with a share under half is unsure too. “On” lists a group's bonded neighbours, and a dash says nothing of a bond's order. Symmetric and antisymmetric compare a bridge's bonds to like atoms, and otherwise the like bonds of the atom that is named first. A skeletal bend changes the directions of the named atom's bonds to heavy atoms. Its share is scaled down above 1100 cm⁻¹, where such motion is mostly recoil. A group is called hydrogen-bonded if its H points towards a C, N, O or F within 2.2 Å, and weakly so within 2.6 Å. Those limits are 2.3 and 2.9 Å for a heavier chalcogen or halogen, and 1.8 and 2.05 Å for a hydride. A force constant is the Cartesian one between the bond's two atoms, along the bond, and not a valence one.", "intensities": "An intensity is the usual double-harmonic one, per mole of cells, for only the named directions of the field. The normal one is from the slope of the whole cell's dipole, so it includes the slab's screening, and is that for a field in the vacuum. The in-plane one sums both directions, from PBEsol's Born charges by perturbation theory, with no dipole correction. These are rough on so few k-points, and what their sum misses zero by is taken off the slab's own heavy atoms. ", "anharmonicity": "“With anharmonicity” is an estimate for stretches of H, which takes each bond as a Morse oscillator whose exponent is from DFT's forces at ±0.06 Å, with one exponent for all of a carbon's H. It's rough for hydrogen-bonded groups."}, "known_errors": ["Against 27 measured bands of groups on oxides and nitrides, mostly as powders or films, r²SCAN+rVV10's wavenumbers (with anharmonicity for stretches of H, and otherwise harmonic) are a median 1.5% off, or 27 cm⁻¹, with 11 too high. 25 are within 6%, and the worst is 9% off. Of 24 differences of 20 cm⁻¹ or more between like bands, 19 have the right sign, and their median error is 60%. 2 more measured bands couldn't be matched with a calculated one. 1 hadn't finished, and couldn't turn the verdict. That missed our marks, which were a median of 2.5%, nine in ten within 6%, four signs in five, and differences to 50%.", "Intensities weren't checked on surfaces. In 21 measured bands of 8 small gases, r²SCAN+rVV10's are a median 18% off, and lie between 0.7 and 1.6 times the measured ones, which are themselves unsure by 10 to 20%.", "On 10 structures, letting one more shell of atoms move moved the bands above 1200 cm⁻¹ by a median of under 0.1% (at most 0.9%), and moved or split the lower ones by a median 0.7% (at most 7.4%). The former's intensities of over 10 km/mol changed by a median of under 1% (at most 87%).", "On 10 structures, a cutoff of 800 eV with finer grids (or on a metal a finer k-mesh and semicore shells) moved the bands above 1200 cm⁻¹ by a median 0.4% (at most 0.9%), and moved or split the lower ones by a median 0.2% (at most 2.1%). The former's intensities of over 10 km/mol changed by a median 3% (at most 25%).", "Wavenumbers are unscaled, and are for this one structure at rest, with its periodic images moving in phase. Overtones, Fermi resonances, line widths, temperature, other conformers and sites, and coupling to groups that are held are all left out."], "before_the_step": {"moving_atoms": "MoSi₅H₅O₇Cl₃", "modes_given": "18 of 63", "bands": [{"assignment": "O–H stretch of weakly hydrogen-bonded OH on Si", "at": "O90 O92", "modes": 2, "harmonic_per_cm": {"r²SCAN+rVV10": 3740, "rev-vdW-DF2": 3606, "PBEsol": 3568}, "range_per_cm": [3736, 3746], "with_anharmonicity_per_cm": 3544, "harmonic_with_D_per_cm": 2723, "normal_intensity_km_per_mol": {"r²SCAN+rVV10": 99, "rev-vdW-DF2": 93, "PBEsol": 120}, "in_plane_intensity_km_per_mol": {"PBEsol": 800}, "bond_Å": {"r²SCAN+rVV10": 0.965, "rev-vdW-DF2": 0.977, "PBEsol": 0.979}, "force_constant_eV_per_Å2": 47.8, "hydrogen_bond": "2.42 Å from H to Cl or O"}, {"assignment": "O–H stretch of hydrogen-bonded OH on Si", "at": "O94 O99", "modes": 2, "harmonic_per_cm": {"r²SCAN+rVV10": 3610, "rev-vdW-DF2": 3453, "PBEsol": 3395}, "range_per_cm": [3607, 3612], "with_anharmonicity_per_cm": 3384, "harmonic_with_D_per_cm": 2633, "normal_intensity_km_per_mol": {"r²SCAN+rVV10": 140, "rev-vdW-DF2": 150, "PBEsol": 160}, "in_plane_intensity_km_per_mol": {"PBEsol": 3100}, "bond_Å": {"r²SCAN+rVV10": 0.97, "rev-vdW-DF2": 0.982, "PBEsol": 0.987}, "force_constant_eV_per_Å2": 45.2, "hydrogen_bond": "2.05 Å from H to Cl or O"}, {"assignment": "O–H stretch of hydrogen-bonded OH on Mo and Si", "at": "O96", "modes": 1, "harmonic_per_cm": {"r²SCAN+rVV10": 3478, "rev-vdW-DF2": 3332, "PBEsol": 3299}, "with_anharmonicity_per_cm": 3246, "harmonic_with_D_per_cm": 2533, "normal_intensity_km_per_mol": {"r²SCAN+rVV10": 110, "rev-vdW-DF2": 110, "PBEsol": 110}, "in_plane_intensity_km_per_mol": {"PBEsol": 1000}, "bond_Å": {"r²SCAN+rVV10": 0.978, "rev-vdW-DF2": 0.99, "PBEsol": 0.994}, "force_constant_eV_per_Å2": 41.4, "hydrogen_bond": "1.85 Å from H to O"}, {"assignment": "bend of OH on Mo and Si", "at": "O96", "modes": 1, "harmonic_per_cm": {"r²SCAN+rVV10": 1223, "rev-vdW-DF2": 1206, "PBEsol": 1185}, "normal_intensity_km_per_mol": {"r²SCAN+rVV10": 36, "rev-vdW-DF2": 30, "PBEsol": 32}, "in_plane_intensity_km_per_mol": {"PBEsol": 95}}, {"assignment": "Mo–O stretch of O on Mo", "at": "O102", "share_percent": 71, "modes": 1, "harmonic_per_cm": {"r²SCAN+rVV10": 1054, "rev-vdW-DF2": 1014, "PBEsol": 1029}, "harmonic_with_D_per_cm": 1053, "normal_intensity_km_per_mol": {"r²SCAN+rVV10": 11, "rev-vdW-DF2": 0.0, "PBEsol": 0.3}, "in_plane_intensity_km_per_mol": {"PBEsol": 95}, "bond_Å": {"r²SCAN+rVV10": 1.655, "rev-vdW-DF2": 1.669, "PBEsol": 1.662}, "force_constant_eV_per_Å2": 54.0}, {"assignment": "Si–O stretch of OH on Si", "at": "O92 O94 O99", "share_percent": 52, "mixed_with": "motion of the slab's own bonds (14%)", "modes": 4, "harmonic_per_cm": {"r²SCAN+rVV10": 1022, "rev-vdW-DF2": 993, "PBEsol": 1006}, "range_per_cm": [990, 1046], "harmonic_with_D_per_cm": 1003, "normal_intensity_km_per_mol": {"r²SCAN+rVV10": 490, "rev-vdW-DF2": 450, "PBEsol": 450}, "in_plane_intensity_km_per_mol": {"PBEsol": 330}, "bond_Å": {"r²SCAN+rVV10": 1.601, "rev-vdW-DF2": 1.614, "PBEsol": 1.608}, "force_constant_eV_per_Å2": 30.9}, {"assignment": "bend of OH on Si", "at": "O90", "share_percent": 46, "mixed_with": "Si–O stretch of OH on Si (30%); motion of the slab's own bonds (17%)", "modes": 1, "harmonic_per_cm": {"r²SCAN+rVV10": 983, "rev-vdW-DF2": 964, "PBEsol": 968}, "normal_intensity_km_per_mol": {"r²SCAN+rVV10": 15, "rev-vdW-DF2": 17, "PBEsol": 27}, "in_plane_intensity_km_per_mol": {"PBEsol": 460}}, {"assignment": "Si–O stretch of OH on Si", "at": "O90 O94", "share_percent": 69, "mixed_with": "motion of the slab's own bonds (17%)", "modes": 1, "harmonic_per_cm": {"r²SCAN+rVV10": 929, "rev-vdW-DF2": 909, "PBEsol": 911}, "harmonic_with_D_per_cm": 922, "normal_intensity_km_per_mol": {"r²SCAN+rVV10": 9.5, "rev-vdW-DF2": 9.6, "PBEsol": 8.6}, "in_plane_intensity_km_per_mol": {"PBEsol": 310}, "bond_Å": {"r²SCAN+rVV10": 1.621, "rev-vdW-DF2": 1.634, "PBEsol": 1.631}, "force_constant_eV_per_Å2": 27.6}, {"assignment": "Si–O stretch of OH on Mo and Si", "at": "O96", "share_percent": 54, "mixed_with": "Si–O stretch of OH on Si (20%)", "modes": 1, "harmonic_per_cm": {"r²SCAN+rVV10": 899, "rev-vdW-DF2": 873, "PBEsol": 879}, "normal_intensity_km_per_mol": {"r²SCAN+rVV10": 40, "rev-vdW-DF2": 28, "PBEsol": 30}, "in_plane_intensity_km_per_mol": {"PBEsol": 590}, "bond_Å": {"r²SCAN+rVV10": 1.647, "rev-vdW-DF2": 1.659, "PBEsol": 1.657}, "force_constant_eV_per_Å2": 22.6}, {"assignment": "bend of OH on Si", "at": "O92 O94", "share_percent": 64, "modes": 2, "harmonic_per_cm": {"r²SCAN+rVV10": 882, "rev-vdW-DF2": 867, "PBEsol": 881}, "range_per_cm": [872, 884], "normal_intensity_km_per_mol": {"r²SCAN+rVV10": 6.6, "rev-vdW-DF2": 14, "PBEsol": 12}, "in_plane_intensity_km_per_mol": {"PBEsol": 600}}, {"assignment": "bend of OH on Si", "at": "O99", "share_percent": 63, "mixed_with": "motion of the slab's own bonds (15%)", "modes": 1, "harmonic_per_cm": {"r²SCAN+rVV10": 832, "rev-vdW-DF2": 825, "PBEsol": 836}, "normal_intensity_km_per_mol": {"r²SCAN+rVV10": 0.5, "rev-vdW-DF2": 0.6, "PBEsol": 0.7}, "in_plane_intensity_km_per_mol": {"PBEsol": 100}}, {"assignment": "torsion of OH on Si", "at": "O94", "coupling_percent": 8, "modes": 1, "harmonic_per_cm": {"r²SCAN+rVV10": 527, "rev-vdW-DF2": 542, "PBEsol": 573}, "harmonic_with_D_per_cm": 393, "normal_intensity_km_per_mol": {"r²SCAN+rVV10": 19, "rev-vdW-DF2": 12, "PBEsol": 11}, "in_plane_intensity_km_per_mol": {"PBEsol": 67}}], "strongest_left_out_for_their_coupling": ["torsion of OH on Si", "antisymmetric Mo–Cl stretch of Cl on Mo", "Mo–Cl stretch of Cl on Mo", "bend of OH on Mo and Si", "skeletal bend at Mo on three Cl and three O"], "agreement": "rev-vdW-DF2's wavenumbers lie a mean 2.2% below r²SCAN+rVV10's, and it agrees on the order of 22 of 22 pairs of bands 20 to 200 cm⁻¹ apart. PBEsol's wavenumbers lie a mean 1.6% below r²SCAN+rVV10's, and it agrees on the order of 22 of 22 pairs of bands 20 to 200 cm⁻¹ apart.", "positions_Å": "Si69 5.94 11.16 13.09; Si71 10.16 12.66 13.25; Si72 8.01 18.41 13.44; Si74 7.23 13.75 13.63; Si79 11.07 18.51 13.62; O90 7.15 10.20 13.61; H91 8.04 10.39 13.28; O92 11.12 12.73 14.54; H93 10.95 13.43 15.18; O94 6.93 19.39 14.09; H95 6.94 20.35 13.97; O96 7.84 16.90 14.09; O97 7.06 14.58 15.01; H98 7.52 16.29 13.40; O99 11.43 17.21 14.49; H100 10.80 16.76 15.07; Mo101 7.36 15.97 16.23; O102 7.05 15.25 17.69; Cl103 5.31 16.89 15.85; Cl104 8.24 17.97 16.91; Cl105 9.67 15.24 16.12"}, "after_the_step": {"moving_atoms": "MoSi₅H₄O₇Cl₂", "modes_given": "17 of 57", "bands": [{"assignment": "O–H stretch of OH on Si", "at": "O92 O99", "modes": 2, "harmonic_per_cm": {"r²SCAN+rVV10": 3845, "rev-vdW-DF2": 3715, "PBEsol": 3745}, "with_anharmonicity_per_cm": 3659, "harmonic_with_D_per_cm": 2800, "normal_intensity_km_per_mol": {"r²SCAN+rVV10": 44, "rev-vdW-DF2": 40, "PBEsol": 52}, "in_plane_intensity_km_per_mol": {"PBEsol": 160}, "bond_Å": {"r²SCAN+rVV10": 0.96, "rev-vdW-DF2": 0.97, "PBEsol": 0.97}, "force_constant_eV_per_Å2": 50.7}, {"assignment": "O–H stretch of weakly hydrogen-bonded OH on Si", "at": "O94", "modes": 1, "harmonic_per_cm": {"r²SCAN+rVV10": 3618, "rev-vdW-DF2": 3457, "PBEsol": 3327}, "with_anharmonicity_per_cm": 3407, "harmonic_with_D_per_cm": 2633, "normal_intensity_km_per_mol": {"r²SCAN+rVV10": 3.3, "rev-vdW-DF2": 4.0, "PBEsol": 27}, "in_plane_intensity_km_per_mol": {"PBEsol": 470}, "bond_Å": {"r²SCAN+rVV10": 0.972, "rev-vdW-DF2": 0.985, "PBEsol": 0.993}, "force_constant_eV_per_Å2": 44.4, "hydrogen_bond": "2.32 Å from H to Cl"}, {"assignment": "O–H stretch of hydrogen-bonded OH on Si", "at": "O90", "modes": 1, "harmonic_per_cm": {"r²SCAN+rVV10": 3543, "rev-vdW-DF2": 3372, "PBEsol": 3267}, "with_anharmonicity_per_cm": 3309, "harmonic_with_D_per_cm": 2585, "normal_intensity_km_per_mol": {"r²SCAN+rVV10": 9.9, "rev-vdW-DF2": 13, "PBEsol": 82}, "in_plane_intensity_km_per_mol": {"PBEsol": 2800}, "bond_Å": {"r²SCAN+rVV10": 0.973, "rev-vdW-DF2": 0.986, "PBEsol": 0.993}, "force_constant_eV_per_Å2": 43.7, "hydrogen_bond": "1.77 Å from H to O"}, {"assignment": "bend of OH on Si", "at": "O94", "share_percent": 67, "modes": 1, "harmonic_per_cm": {"r²SCAN+rVV10": 1094, "rev-vdW-DF2": 1088, "PBEsol": 1085}, "normal_intensity_km_per_mol": {"r²SCAN+rVV10": 0.9, "rev-vdW-DF2": 2.7, "PBEsol": 26}, "in_plane_intensity_km_per_mol": {"PBEsol": 180}}, {"assignment": "Mo–O stretch of O on Mo", "at": "O102", "modes": 1, "harmonic_per_cm": {"r²SCAN+rVV10": 1062, "rev-vdW-DF2": 1024, "PBEsol": 1042}, "harmonic_with_D_per_cm": 1063, "normal_intensity_km_per_mol": {"r²SCAN+rVV10": 39, "rev-vdW-DF2": 29, "PBEsol": 0.4}, "in_plane_intensity_km_per_mol": {"PBEsol": 140}, "bond_Å": {"r²SCAN+rVV10": 1.656, "rev-vdW-DF2": 1.67, "PBEsol": 1.663}, "force_constant_eV_per_Å2": 55.9}, {"assignment": "Si–O stretch of OH on Si", "at": "O90 O92 O99", "share_percent": 56, "mixed_with": "motion of the slab's own bonds (15%); Si–O stretch of O on Mo and Si (13%)", "modes": 4, "harmonic_per_cm": {"r²SCAN+rVV10": 1001, "rev-vdW-DF2": 973, "PBEsol": 992}, "range_per_cm": [961, 1019], "by_field_per_cm": {"normal": 1009, "in_plane": 998}, "harmonic_with_D_per_cm": 993, "normal_intensity_km_per_mol": {"r²SCAN+rVV10": 240, "rev-vdW-DF2": 210, "PBEsol": 390}, "in_plane_intensity_km_per_mol": {"PBEsol": 740}, "bond_Å": {"r²SCAN+rVV10": 1.611, "rev-vdW-DF2": 1.624, "PBEsol": 1.62}, "force_constant_eV_per_Å2": 29.5}, {"assignment": "Si–O stretch of OH on Si", "at": "O94", "modes": 1, "harmonic_per_cm": {"r²SCAN+rVV10": 924, "rev-vdW-DF2": 892, "PBEsol": 905}, "harmonic_with_D_per_cm": 921, "normal_intensity_km_per_mol": {"r²SCAN+rVV10": 0.1, "rev-vdW-DF2": 2.1, "PBEsol": 6.0}, "in_plane_intensity_km_per_mol": {"PBEsol": 840}, "bond_Å": {"r²SCAN+rVV10": 1.628, "rev-vdW-DF2": 1.642, "PBEsol": 1.636}, "force_constant_eV_per_Å2": 25.9}, {"assignment": "Si–O stretch of O on Mo and Si", "at": "O96 O97", "share_percent": 50, "mixed_with": "antisymmetric Mo–O stretch of O on Mo and Si (16%)", "modes": 1, "harmonic_per_cm": {"r²SCAN+rVV10": 912, "rev-vdW-DF2": 880, "PBEsol": 918}, "harmonic_with_D_per_cm": 905, "normal_intensity_km_per_mol": {"r²SCAN+rVV10": 2.5, "rev-vdW-DF2": 36, "PBEsol": 13}, "in_plane_intensity_km_per_mol": {"PBEsol": 610}, "bond_Å": {"r²SCAN+rVV10": 1.636, "rev-vdW-DF2": 1.648, "PBEsol": 1.644}, "force_constant_eV_per_Å2": 20.4}, {"assignment": "bend of OH on Si", "at": "O90", "share_percent": 68, "modes": 1, "harmonic_per_cm": {"r²SCAN+rVV10": 898, "rev-vdW-DF2": 908, "PBEsol": 922}, "normal_intensity_km_per_mol": {"r²SCAN+rVV10": 69, "rev-vdW-DF2": 25, "PBEsol": 17}, "in_plane_intensity_km_per_mol": {"PBEsol": 190}}, {"assignment": "bend of OH on Si", "at": "O92 O99", "share_percent": 65, "mixed_with": "motion of the slab's own bonds (17%)", "modes": 2, "harmonic_per_cm": {"r²SCAN+rVV10": 858, "rev-vdW-DF2": 840, "PBEsol": 833}, "normal_intensity_km_per_mol": {"r²SCAN+rVV10": 50, "rev-vdW-DF2": 55, "PBEsol": 52}, "in_plane_intensity_km_per_mol": {"PBEsol": 890}}, {"assignment": "torsion of OH on Si", "at": "O94", "coupling_percent": 7, "modes": 1, "harmonic_per_cm": {"r²SCAN+rVV10": 475, "rev-vdW-DF2": 466, "PBEsol": 490}, "harmonic_with_D_per_cm": 363, "normal_intensity_km_per_mol": {"r²SCAN+rVV10": 17, "rev-vdW-DF2": 15, "PBEsol": 11}, "in_plane_intensity_km_per_mol": {"PBEsol": 8.1}}, {"assignment": "symmetric Mo–Cl stretch of Cl on Mo", "at": "Cl103", "share_percent": 76, "coupling_percent": 10, "modes": 1, "harmonic_per_cm": {"r²SCAN+rVV10": 395, "rev-vdW-DF2": 384, "PBEsol": 396}, "harmonic_with_D_per_cm": 396, "normal_intensity_km_per_mol": {"r²SCAN+rVV10": 0.3, "rev-vdW-DF2": 0.2, "PBEsol": 8.2}, "in_plane_intensity_km_per_mol": {"PBEsol": 83}, "bond_Å": {"r²SCAN+rVV10": 2.308, "rev-vdW-DF2": 2.313, "PBEsol": 2.293}, "force_constant_eV_per_Å2": 10.2}], "strongest_left_out_for_their_coupling": ["torsion of OH on Si", "skeletal bend at Mo on two Cl and three O", "Mo–O stretch of O on Mo and Si", "skeletal bend at Si on four O", "Mo–Cl stretch of Cl on Mo", "antisymmetric Mo–Cl stretch of Cl on Mo"], "agreement": "rev-vdW-DF2's wavenumbers lie a mean 2.7% below r²SCAN+rVV10's, and it agrees on the order of 18 of 19 pairs of bands 20 to 200 cm⁻¹ apart. PBEsol's wavenumbers lie a mean 1.7% below r²SCAN+rVV10's, and it agrees on the order of 18 of 19 pairs of bands 20 to 200 cm⁻¹ apart.", "positions_Å": "Si69 5.96 11.27 13.11; Si71 10.09 12.76 13.26; Si72 8.06 18.51 13.47; Si74 7.15 13.92 13.54; Si79 11.19 18.40 13.68; O90 7.28 10.58 13.69; H91 7.49 9.64 13.62; O92 11.05 12.83 14.56; H93 10.97 13.59 15.13; O94 7.37 19.93 13.88; H95 6.41 19.83 14.00; O96 7.40 17.36 14.42; O97 6.86 14.86 14.85; O99 11.57 17.12 14.59; H100 12.46 17.06 14.94; Mo101 5.87 16.44 14.98; O102 5.75 16.73 16.61; Cl103 3.97 15.27 14.45; Cl104 4.69 18.27 14.04"}, "difference_spectrum": {"about": "r²SCAN+rVV10's harmonic spectrum of the moving groups alone, after the step less before, for a field along the normal, with Gaussian lines 20 cm⁻¹ wide at half height. These are its largest peaks above 1150 cm⁻¹ that come from the bands given, each as the km/mol of one line of the same height. A band that only shifts makes a loss beside a gain, though one of the two can be too low or too weak to be listed. Gases aren't included. Nor are any groups that were held, whose intensities can change by as much or more, as an adsorbate screens or turns them.", "peaks": [{"per_cm": 3844, "gain": 44, "mostly": "O–H stretch of OH on Si"}, {"per_cm": 3737, "loss": 93, "mostly": "O–H stretch of weakly hydrogen-bonded OH on Si"}, {"per_cm": 3607, "loss": 140, "mostly": "O–H stretch of hydrogen-bonded OH on Si"}, {"per_cm": 3543, "gain": 9.9, "mostly": "O–H stretch of hydrogen-bonded OH on Si"}, {"per_cm": 3478, "loss": 110, "mostly": "O–H stretch of hydrogen-bonded OH on Mo and Si"}, {"per_cm": 1223, "loss": 36, "mostly": "bend of OH on Mo and Si"}]}, "notes": ["In PBEsol's structure after the step, bonds point up to 26° away from their directions in r²SCAN+rVV10's (most of all Mo101–O102), so the two methods' values are for different conformers."], "run_times": ["r²SCAN+rVV10 relaxation in VASP, after a rough warm-up in PBEsol, 2 runs (103 to 105 atoms): 640 to 716 s each on 32 vCPUs (Intel Xeon).", "r²SCAN+rVV10 force constants and dipole derivatives by finite differences in VASP, after a rough warm-up in PBEsol, 19 runs (103 to 105 atoms): 881 to 5,642 s each on 32 vCPUs (AMD EPYC, Intel Xeon).", "rev-vdW-DF2 relaxation in VASP, after a rough warm-up in PBEsol, 2 runs (103 to 105 atoms): 1,514 to 1,829 s each on 16 vCPUs (AMD EPYC).", "rev-vdW-DF2 force constants and dipole derivatives by finite differences in VASP, after a rough warm-up in PBEsol, 16 runs (103 to 105 atoms): 889 to 8,607 s each on 16 vCPUs (AMD EPYC, Intel Xeon).", "PBEsol relaxation in VASP, after a rough warm-up in PBEsol, 2 runs (103 to 105 atoms): 1,310 to 3,026 s each on 16 vCPUs (AMD EPYC).", "PBEsol force constants and dipole derivatives by finite differences in VASP, after a rough warm-up in PBEsol, 16 runs (103 to 105 atoms): 553 to 4,420 s each on 16 vCPUs (AMD EPYC, Intel Xeon).", "PBEsol Born charges by perturbation theory in VASP, after a rough warm-up in PBEsol, 2 runs (103 to 105 atoms): 2,443 to 3,430 s each on 16 vCPUs (AMD EPYC)."]}